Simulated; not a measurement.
{"material": "CuZn(110) on La₂SiO₅(−101) (X1 oxyorthosilicate structure)", "family": "metal films on oxides and halides", "design": {"metal": "CuZn(110)", "substrate": "La2SiO5(-101)"}, "interface": "CuZn(110) on La₂SiO₅(−101) (X1 oxyorthosilicate structure)", "metal_structure": "caesium chloride", "model": "A clean film on a clean face, at 0 K. It is strained to a common cell with at least six of its atoms to a layer, and never to a smaller one or a multiple of that, even where the two lattices match, so it usually meets the face at many different sites. The work of adhesion is the work to part them, or twice the metal's surface energy if that is less. The contact angle follows from it by the Young–Dupré equation.", "method": "r²SCAN+rVV10 with PAW at 450 eV, in the DFT code. The learned potential PET-MAD searched for the face's reconstruction and the film's placing, and DFT relaxed the lowest that it found, with the ceramic's lower half held and the film's outer layers rigid. There is no dipole correction. Each material's crystal and surface energy, and an insulator's band edges, were calculated once beforehand, and aren't among this design's timed runs.", "check_against_measurements": {"summary": "The work of adhesion was compared with published wetting, mostly read at second hand (Harding 1970, Ogino 1973, Li 1992, Gladkikh 2015, and others). Nearly all is of liquid drops, whose works were divided by 0.78, the median ratio of the liquids' measured tensions to the calculated surface energies. On 46 pairs, changes were 0.73 J/m² off, against 0.84 for predicting none, but changes of substrate alone were no better than predicting none, and Fe, Co and Ni on silica came out about 1 J/m² too low. So the least change is supported only for a change of metal. A single contact angle, fitted to all pairs, does better, at 0.60. Pairs that reacted in the laboratory were left out, though some are allowed here, such as Ti on MgO. The angle was not scored, and the height and the barrier are unchecked. Three pairs that were found later, on Y₂O₃ and BaTiO₃, were missed by 0.4 to 0.6 J/m², and leave those figures nearly as they are. Only 16 of the listed crystals were compared, so the rest are unchecked, as are films of Sb, Bi and compounds.", "properties": {"work of adhesion": {"bar": "missed, with an error in a change of 0.73 J/m² where at most 0.45 was allowed, and 73% of signs right where 80% were needed", "least_change_taken_as_resolved": "0.8 J/m²"}}, "failed": {"a work of adhesion's change between two substrates": "an error in a change of 0.68 J/m², against a bar of 0.45 and 0.60 for predicting no change"}}, "warnings": ["The film is perfectly ordered, and none of its elements is let gather at a face. Its contact angle is only formal."], "work_of_adhesion_J_per_m2": 0.91, "work_to_part_J_per_m2": 0.91, "work_to_part_before_sides_relax_J_per_m2": 1.12, "work_to_part_by_PET_MAD_J_per_m2": 0.66, "given_back_as_sides_relax_J_per_m2": {"film": 0.12, "ceramic": 0.09}, "contact_angle_degrees": 116, "metal_surface_energy_J_per_m2": 1.61, "ceramic_surface_energy_mean_of_both_faces_J_per_m2": 0.92, "first_layer_above_highest_ceramic_atom_angstrom": 2.11, "first_layer_to_nearest_ceramic_atom": {"Cu–O": {"least_angstrom": 2.95, "mean_angstrom": 3.34, "film_atoms": 6, "film_atoms_near_the_least": 2, "near_means_within_angstrom": 0.35}, "Cu–La": {"least_angstrom": 3.19, "mean_angstrom": 3.58, "film_atoms": 6, "film_atoms_near_the_least": 3, "near_means_within_angstrom": 0.35}, "Cu–Si": {"least_angstrom": 3.7, "mean_angstrom": 4.34, "film_atoms": 6, "film_atoms_near_the_least": 2, "near_means_within_angstrom": 0.35}, "Zn–O": {"least_angstrom": 2.06, "mean_angstrom": 2.52, "film_atoms": 6, "film_atoms_near_the_least": 4, "near_means_within_angstrom": 0.35}, "Zn–La": {"least_angstrom": 3.46, "mean_angstrom": 3.65, "film_atoms": 6, "film_atoms_near_the_least": 4, "near_means_within_angstrom": 0.35}, "Zn–Si": {"least_angstrom": 3.13, "mean_angstrom": 3.87, "film_atoms": 6, "film_atoms_near_the_least": 3, "near_means_within_angstrom": 0.35}}, "in_the_top_angstrom_of_a_cell_of_the_bare_face": "5 O and 2 La", "area_angstrom2": 72.4, "film_principal_strains": [0.0483, -0.036], "angle_as_laid_between_film_shortest_in_plane_bond_and_face_shortest_repeat_degrees": 18.0, "k_mesh": [4, 3, 1], "electron_barrier_with_HSE06_edges_eV": 2.66, "ceramic_HSE06_gap_on_its_mesh_eV": 6.28, "barrier_range_over_the_middle_atoms_eV": 0.34, "barrier_definition": "The bulk's HSE06 conduction edge, lined up on the electrostatic potential at the slab's middle atoms, less the slab's r²SCAN+rVV10 Fermi level. The range is the span of those atoms' line-ups. That span is between single sites of a thin, relaxed slab, and isn't the mean's error. In 173 test designs the innermost atoms alone moved the mean by at most about 0.25 eV.", "bulk_HSE06_and_r2SCAN_edges_seconds_on_16_CPUs": 377, "crystals": ["La₂SiO₅ is indexed in P21/c, with a = 9.288 Å, b = 7.463 Å, c = 7.031 Å, β = 108.5°, as DFT relaxed it. It started from the Materials Project's entry mp-5152, which PET-MAD relaxed first.", "CuZn is indexed in Pm-3m, with a = 2.906 Å, as DFT relaxed it. It started from the Crystallography Open Database's entry 9008814, which PET-MAD relaxed first."], "structure_relaxed_by_PET_MAD": {"cell_angstrom": [[0.0, 7.463, 0.0], [-9.705, 0.0, 0.0], [0.0, 0.0, 31.002]], "elements": ["O", "O", "O", "O", "O", "La", "La", "Si", "Si", "La", "La", "O", "O", "O", "O", "O", "O", "O", "O", "O", "O", "La", "La", "Si", "Si", "La", "La", "O", "O", "O", "O", "O", "O", "O", "O", "O", "O", "La", "La", "Si", "Si", "La", "La", "O", "O", "O", "O", "O", "O", "O", "O", "O", "O", "La", "La", "Si", "Si", "La", "La", "O", "O", "O", "O", "O", "Zn", "Zn", "Zn", "Zn", "Zn", "Zn", "Cu", "Cu", "Cu", "Cu", "Cu", "Cu", "Zn", "Zn", "Zn", "Zn", "Zn", "Zn", "Cu", "Cu", "Cu", "Cu", "Cu", "Cu", "Zn", "Zn", "Zn", "Zn", "Zn", "Zn", "Cu", "Cu", "Cu", "Cu", "Cu", "Cu", "Zn", "Zn", "Zn", "Zn", "Zn", "Zn", "Cu", "Cu", "Cu", "Cu", "Cu", "Cu"], "positions_angstrom": [[-1.15, 0.616, 5.5], [-4.599, 3.894, 5.762], [-7.136, 2.738, 5.928], [-2.465, 5.598, 6.047], [-7.154, 6.542, 6.165], [-2.511, 2.685, 6.361], [-8.574, 0.905, 6.425], [-1.699, 6.926, 6.542], [-5.698, 3.066, 6.633], [-8.412, 4.7, 6.858], [-4.842, 6.151, 6.825], [-0.263, 2.878, 7.126], [-4.922, 1.775, 7.206], [-0.341, 6.518, 7.402], [-2.771, 0.322, 7.454], [-6.142, 4.211, 7.765], [-2.663, 3.203, 8.635], [-6.057, 7.144, 8.937], [-8.469, 0.986, 8.927], [-3.936, 5.603, 9.116], [-8.627, 4.664, 9.195], [-3.975, 1.092, 9.443], [-0.358, 2.798, 9.576], [-3.194, 4.318, 9.734], [-7.126, 0.577, 9.789], [-0.274, 6.537, 9.946], [-6.35, 4.889, 10.086], [-1.666, 0.945, 10.34], [-6.379, 1.868, 10.385], [-1.83, 4.703, 10.556], [-4.241, 3.455, 10.637], [-7.688, 6.955, 10.896], [-4.122, 0.521, 11.873], [-7.57, 4.001, 12.116], [-0.275, 2.768, 12.179], [-5.417, 5.619, 12.373], [-0.436, 6.528, 12.398], [-5.455, 2.579, 12.66], [-1.829, 0.951, 12.773], [-4.668, 6.898, 12.989], [-8.626, 3.146, 13.022], [-1.761, 4.685, 13.156], [-7.858, 6.38, 13.256], [-3.182, 2.809, 13.57], [-7.903, 1.856, 13.652], [-3.314, 6.511, 13.832], [-5.723, 0.309, 13.884], [-9.175, 4.259, 14.104], [-5.695, 3.147, 14.991], [-9.01, 7.194, 15.279], [-1.71, 1.01, 15.371], [-6.958, 5.601, 15.442], [-1.837, 4.661, 15.594], [-6.897, 1.192, 15.986], [-3.314, 2.835, 15.95], [-6.122, 4.364, 16.019], [-0.378, 0.55, 16.183], [-3.218, 6.563, 16.39], [-9.313, 4.824, 16.42], [-4.622, 1.0, 16.739], [-9.307, 1.782, 16.881], [-4.685, 4.783, 16.626], [-7.15, 3.566, 17.015], [-0.912, 6.829, 17.19], [-9.231, 9.203, 18.938], [-14.157, 8.716, 18.804], [-10.707, 6.47, 19.204], [-17.018, 11.281, 19.054], [-15.519, 6.322, 19.275], [-12.15, 11.368, 19.232], [-9.742, 11.606, 19.532], [-14.559, 11.3, 19.501], [-11.765, 8.885, 19.481], [-8.214, 6.373, 19.458], [-16.542, 8.683, 19.504], [-13.112, 6.389, 19.574], [-10.704, 10.173, 21.404], [-15.563, 10.064, 21.398], [-12.186, 7.615, 21.507], [-9.075, 12.736, 21.523], [-17.088, 7.539, 21.532], [-13.943, 12.612, 21.496], [-8.277, 10.132, 21.221], [-13.135, 10.09, 21.341], [-9.756, 7.859, 21.035], [-16.372, 12.449, 21.262], [-14.632, 7.719, 21.267], [-11.502, 12.607, 21.356], [-9.044, 8.875, 23.447], [-13.896, 8.875, 23.447], [-10.661, 6.388, 23.447], [-17.131, 11.363, 23.447], [-15.513, 6.388, 23.447], [-12.278, 11.363, 23.447], [-9.852, 11.363, 23.447], [-14.705, 11.363, 23.447], [-11.47, 8.875, 23.447], [-8.235, 6.388, 23.447], [-16.322, 8.875, 23.447], [-13.087, 6.388, 23.447], [-10.661, 10.119, 25.502], [-15.513, 10.119, 25.502], [-12.278, 7.632, 25.502], [-9.044, 12.607, 25.502], [-17.131, 7.632, 25.502], [-13.896, 12.607, 25.502], [-8.235, 10.119, 25.502], [-13.087, 10.119, 25.502], [-9.852, 7.632, 25.502], [-16.322, 12.607, 25.502], [-14.705, 7.632, 25.502], [-11.47, 12.607, 25.502]]}, "structure_relaxed_by_DFT": {"cell_angstrom": [[0.0, 7.463, 0.0], [-9.705, 0.0, 0.0], [0.0, 0.0, 31.002]], "elements": ["O", "O", "O", "O", "O", "La", "La", "Si", "Si", "La", "La", "O", "O", "O", "O", "O", "O", "O", "O", "O", "O", "La", "La", "Si", "Si", "La", "La", "O", "O", "O", "O", "O", "O", "O", "O", "O", "O", "La", "La", "Si", "Si", "La", "La", "O", "O", "O", "O", "O", "O", "O", "O", "O", "O", "La", "La", "Si", "Si", "La", "La", "O", "O", "O", "O", "O", "Zn", "Zn", "Zn", "Zn", "Zn", "Zn", "Cu", "Cu", "Cu", "Cu", "Cu", "Cu", "Zn", "Zn", "Zn", "Zn", "Zn", "Zn", "Cu", "Cu", "Cu", "Cu", "Cu", "Cu", "Zn", "Zn", "Zn", "Zn", "Zn", "Zn", "Cu", "Cu", "Cu", "Cu", "Cu", "Cu", "Zn", "Zn", "Zn", "Zn", "Zn", "Zn", "Cu", "Cu", "Cu", "Cu", "Cu", "Cu"], "positions_angstrom": [[-1.15, 0.616, 5.5], [-4.599, 3.894, 5.762], [-7.136, 2.738, 5.928], [-2.465, 5.598, 6.047], [-7.154, 6.542, 6.165], [-2.511, 2.685, 6.361], [-8.574, 0.905, 6.425], [-1.699, 6.926, 6.542], [-5.698, 3.066, 6.633], [-8.412, 4.7, 6.858], [-4.842, 6.151, 6.825], [-0.263, 2.878, 7.126], [-4.922, 1.775, 7.206], [-0.341, 6.518, 7.402], [-2.771, 0.322, 7.454], [-6.142, 4.211, 7.765], [-2.663, 3.203, 8.635], [-6.057, 7.144, 8.937], [-8.469, 0.986, 8.927], [-3.936, 5.603, 9.116], [-8.627, 4.664, 9.195], [-3.975, 1.092, 9.443], [-0.358, 2.798, 9.576], [-3.194, 4.318, 9.734], [-7.126, 0.577, 9.789], [-0.274, 6.537, 9.946], [-6.35, 4.889, 10.086], [-1.666, 0.945, 10.34], [-6.379, 1.868, 10.385], [-1.83, 4.703, 10.556], [-4.241, 3.455, 10.637], [-7.688, 6.955, 10.896], [-4.115, 0.495, 11.858], [-7.552, 3.99, 12.111], [-0.259, 2.743, 12.157], [-5.43, 5.601, 12.376], [-0.432, 6.524, 12.388], [-5.454, 2.554, 12.656], [-1.828, 0.935, 12.77], [-4.658, 6.875, 12.979], [-8.609, 3.121, 13.006], [-1.738, 4.665, 13.143], [-7.838, 6.361, 13.257], [-3.168, 2.801, 13.559], [-7.87, 1.831, 13.621], [-3.301, 6.484, 13.821], [-5.7, 0.296, 13.885], [-9.165, 4.225, 14.098], [-5.685, 3.143, 14.99], [-8.985, 7.189, 15.271], [-1.694, 1.007, 15.355], [-6.945, 5.6, 15.442], [-1.832, 4.646, 15.585], [-6.882, 1.188, 15.981], [-3.316, 2.824, 15.93], [-6.113, 4.359, 16.02], [-0.358, 0.546, 16.169], [-3.208, 6.55, 16.377], [-9.305, 4.812, 16.412], [-4.615, 0.994, 16.76], [-9.28, 1.78, 16.869], [-4.681, 4.769, 16.651], [-7.143, 3.558, 17.02], [-0.9, 6.83, 17.184], [-9.239, 9.199, 18.944], [-14.15, 8.695, 18.87], [-10.705, 6.495, 19.215], [-17.029, 11.279, 19.069], [-15.538, 6.352, 19.285], [-12.143, 11.408, 19.231], [-9.751, 11.607, 19.51], [-14.554, 11.378, 19.466], [-11.738, 8.925, 19.458], [-8.229, 6.389, 19.452], [-16.57, 8.665, 19.489], [-13.119, 6.381, 19.561], [-10.714, 10.189, 21.38], [-15.564, 10.069, 21.319], [-12.188, 7.621, 21.458], [-9.086, 12.74, 21.483], [-17.083, 7.528, 21.512], [-13.95, 12.62, 21.472], [-8.282, 10.137, 21.217], [-13.149, 10.098, 21.293], [-9.758, 7.864, 21.078], [-16.376, 12.463, 21.254], [-14.639, 7.711, 21.29], [-11.509, 12.615, 21.348], [-9.039, 8.874, 23.398], [-13.891, 8.874, 23.398], [-10.656, 6.386, 23.398], [-17.126, 11.362, 23.398], [-15.509, 6.386, 23.398], [-12.274, 11.362, 23.398], [-9.848, 11.362, 23.398], [-14.7, 11.362, 23.398], [-11.465, 8.874, 23.398], [-8.23, 6.386, 23.398], [-16.317, 8.874, 23.398], [-13.082, 6.386, 23.398], [-10.656, 10.118, 25.453], [-15.509, 10.118, 25.453], [-12.274, 7.63, 25.453], [-9.039, 12.605, 25.453], [-17.126, 7.63, 25.453], [-13.891, 12.605, 25.453], [-8.23, 10.118, 25.454], [-13.082, 10.118, 25.454], [-9.848, 7.63, 25.454], [-16.317, 12.605, 25.454], [-14.7, 7.63, 25.454], [-11.465, 12.605, 25.454]]}, "run_times": ["search of a film's placings with PET-MAD (112 atoms): 197 s on 16 vCPUs (AMD EPYC).", "r²SCAN+rVV10 relaxation of a slab, 5 runs (48 to 112 atoms): 55 to 541 s each on 16 vCPUs (AMD EPYC, Intel Xeon).", "r²SCAN+rVV10 levels of a slab (112 atoms): 232 s on 16 vCPUs (Intel Xeon)."]}